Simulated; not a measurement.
{"material": "amorphous Nb₀.₇Ga₀.₃O₂.₂ on Si", "family": "amorphous insulators on silicon, germanium and other cubic channels", "design": {"channel": "Si", "host": "Nb", "guest": "Ga", "share": 0.3, "nitrogen": 0}, "what": "one periodic stack of amorphous Nb₀.₇Ga₀.₃O₂.₂ and Si(001), with two interfaces", "formula": "Ga11Nb25O95Si88", "method": "A stack is periodic, with two abrupt interfaces on Si(001), and has no native oxide, interlayer, hydrogen or fixed charge. The insulator has just enough extra anions to take the electrons of the faces' cut bonds. The insulator was melted and quenched between the faces by the learned potential PET-MAD, with every mass set to 25 u, under restraints that keep the channel whole, its back bonds free of anions, the anions apart and the film unpolarised. Then r²SCAN relaxed it for up to about eight steps at one k-point, with the channel's inner planes held, and lined up the two sides by the potentials at their atoms. The insulator's edges are medians over 6 cells of the glass alone, which PET-MAD quenched and r²SCAN relaxed. They are from PBE0 with 1/ε∞ of exact exchange, in one snapshot of PET-MAD's zero-point and 300 K vibrations. The channel's edges are HSE06's at r²SCAN's lattice, with the valence edge raised as spin–orbit coupling raises r²SCAN's. The code is our DFT code, but for the channel's lattice and spin–orbit shift and the glass's ε∞, which are VASP's.", "check_against_measurements": {"summary": "This method failed its check, against internal photoemission from one group on 12 channels and photoemission from seven groups on silicon. Between channels, a change in the insulator's conduction edge over the channel's valence edge was 0.68 eV off (root mean square), where 0.5 was allowed and predicting no change gives 0.70. A change of insulator was 0.69 eV off for electrons, against 0.64, and 0.87 for holes, against 0.92. Without silica, both were about twice as far off as predicting no change. Against internal photoemission, the conduction edges of insulators other than silica lay 0.5 eV too low on silicon, on average, and 0.5 eV too high on germanium. Barriers for holes were 0.7 eV too high on average, and Al₂O₃'s and HfO₂'s on silicon 0.9 to 2.3 eV too high. Nine of the alloy channels weren't compared, SiGe among them. The channel's gap, which the barrier for electrons subtracts, is unchecked, as are the density, the permittivity and the bonds.", "properties": {}}, "caveats": ["The potential feels no long-range field, and it sets where the ions near the interface end up, and so the interface's dipole. Melting eight pairs again in r²SCAN moved their mean barriers by up to 0.7 eV, and the standard errors leave that out.", "A stack has a gap if r²SCAN gives it over 0.3 eV at its one k-point. The others are averaged in, and the mean is unsound if they are the majority.", "By our own rule, a cell is partly crystallised if its cations' strongest Bragg peak is over half a perfect crystal's. Glassy ones have 0.15 to 0.4 of it, and some lie between.", "The hybrid's gaps of these glasses can miss those of real films by about 2 eV either way. Silica's is 9.9 eV against a measured 8.9 (Afanas'ev and Stesmans, 2000)."], "this_stack": {"electron_barrier_ev": 1.143, "hole_barrier_ev": 3.409, "r2scan_gap_at_one_k_point_ev": 0.351}, "mean_of_all_stacks": {"electron_barrier_ev": 0.532, "hole_barrier_ev": 4.018, "percent_with_a_gap": 50.0}, "partly_crystallised": false, "strongest_bragg_peak_of_the_cations": 0.313, "mean_atom_of_the_channel_faces": {"bonds_to_insulator_anions": 2.0, "bonds_to_insulator_cations": 0.0, "bonds_along_the_face": 0.0, "share_with_under_four_bonds": 0.0}, "largest_force_left_ev_angstrom": 0.099, "quench_ps": 14.1, "structure_from_learned_potential": {"lattice_angstrom": [[10.88, 0.0, 0.0], [0.0, 10.88, 0.0], [0.0, 0.0, 33.948]], "sites_fractional": [["Si", 0.9873, 0.9751, 0.4038], ["Si", 0.2697, 0.263, 0.4045], ["Si", 0.0098, 0.5169, 0.4039], ["Si", 0.2222, 0.7164, 0.3969], ["Si", 0.5243, 0.0138, 0.3996], ["Si", 0.7237, 0.228, 0.4044], ["Si", 0.4677, 0.4803, 0.4], ["Si", 0.7765, 0.7706, 0.3995], ["Si", 0.1208, 0.3694, 0.3644], ["Si", 0.3754, 0.1231, 0.3619], ["Si", 0.1225, 0.8717, 0.3602], ["Si", 0.3677, 0.6164, 0.3571], ["Si", 0.6208, 0.3725, 0.3627], ["Si", 0.8748, 0.1231, 0.3646], ["Si", 0.6302, 0.8735, 0.3594], ["Si", 0.8761, 0.6226, 0.36], ["Si", 0.9973, 0.2476, 0.3228], ["Si", 0.25, 0.9988, 0.3216], ["Si", 0.9988, 0.7481, 0.3197], ["Si", 0.2409, 0.4913, 0.3198], ["Si", 0.4985, 0.249, 0.3209], ["Si", 0.7532, 0.0021, 0.3207], ["Si", 0.4987, 0.7484, 0.3211], ["Si", 0.7468, 0.4973, 0.3218], ["Si", 0.125, 0.125, 0.2804], ["Si", 0.375, 0.375, 0.2804], ["Si", 0.125, 0.625, 0.2804], ["Si", 0.375, 0.875, 0.2804], ["Si", 0.625, 0.125, 0.2804], ["Si", 0.875, 0.375, 0.2804], ["Si", 0.625, 0.625, 0.2804], ["Si", 0.875, 0.875, 0.2804], ["Si", 0.0, 0.0, 0.2404], ["Si", 0.25, 0.25, 0.2404], ["Si", 0.0, 0.5, 0.2404], ["Si", 0.25, 0.75, 0.2404], ["Si", 0.5, 0.0, 0.2404], ["Si", 0.75, 0.25, 0.2404], ["Si", 0.5, 0.5, 0.2404], ["Si", 0.75, 0.75, 0.2404], ["Si", 0.125, 0.375, 0.2003], ["Si", 0.375, 0.125, 0.2003], ["Si", 0.125, 0.875, 0.2003], ["Si", 0.375, 0.625, 0.2003], ["Si", 0.625, 0.375, 0.2003], ["Si", 0.875, 0.125, 0.2003], ["Si", 0.625, 0.875, 0.2003], ["Si", 0.875, 0.625, 0.2003], ["Si", 0.0, 0.25, 0.1602], ["Si", 0.25, 0.0, 0.1602], ["Si", 0.0, 0.75, 0.1602], ["Si", 0.25, 0.5, 0.1602], ["Si", 0.5, 0.25, 0.1602], ["Si", 0.75, 0.0, 0.1602], ["Si", 0.5, 0.75, 0.1602], ["Si", 0.75, 0.5, 0.1602], ["Si", 0.125, 0.125, 0.1202], ["Si", 0.375, 0.375, 0.1202], ["Si", 0.125, 0.625, 0.1202], ["Si", 0.375, 0.875, 0.1202], ["Si", 0.625, 0.125, 0.1202], ["Si", 0.875, 0.375, 0.1202], ["Si", 0.625, 0.625, 0.1202], ["Si", 0.875, 0.875, 0.1202], ["Si", 0.0042, 0.9977, 0.0805], ["Si", 0.2509, 0.2491, 0.0804], ["Si", 0.003, 0.4991, 0.0789], ["Si", 0.2504, 0.7502, 0.0783], ["Si", 0.4997, 0.0001, 0.0791], ["Si", 0.7522, 0.2484, 0.0797], ["Si", 0.5004, 0.5012, 0.0799], ["Si", 0.7539, 0.7464, 0.0796], ["Si", 0.1269, 0.3711, 0.0396], ["Si", 0.378, 0.1299, 0.0391], ["Si", 0.1299, 0.88, 0.0378], ["Si", 0.3725, 0.6215, 0.0385], ["Si", 0.632, 0.3789, 0.0406], ["Si", 0.881, 0.1229, 0.0411], ["Si", 0.6242, 0.8704, 0.0406], ["Si", 0.8865, 0.6276, 0.0377], ["Si", 0.018, 0.231, 0.9991], ["Si", 0.2318, 0.0308, 0.998], ["Si", 0.9879, 0.7772, 0.9963], ["Si", 0.2697, 0.4724, 0.9983], ["Si", 0.4879, 0.2771, 0.0011], ["Si", 0.7743, 0.9749, 0.0042], ["Si", 0.5219, 0.7239, 0.0], ["Si", 0.7396, 0.5211, 0.9998], ["Ga", 0.2361, 0.4953, 0.9056], ["O", 0.2772, 0.379, 0.6325], ["Nb", 0.4945, 0.6969, 0.9007], ["O", 0.6316, 0.6234, 0.9956], ["Ga", 0.9217, 0.4125, 0.569], ["O", 0.4361, 0.8623, 0.8868], ["O", 0.2917, 0.9856, 0.9566], ["O", 0.5006, 0.5602, 0.4373], ["O", 0.4883, 0.4619, 0.7236], ["O", 0.3956, 0.6018, 0.5838], ["O", 0.9668, 0.5838, 0.6544], ["Nb", 0.7448, 0.5627, 0.9038], ["O", 0.7278, 0.5166, 0.6951], ["Nb", 0.2752, 0.7159, 0.7001], ["O", 0.16, 0.3864, 0.7385], ["O", 0.0499, 0.3081, 0.5794], ["O", 0.3454, 0.8742, 0.5989], ["O", 0.9942, 0.3764, 0.8728], ["Nb", 0.3809, 0.8403, 0.4759], ["O", 0.0482, 0.7429, 0.9541], ["O", 0.9361, 0.8629, 0.8871], ["Nb", 0.7022, 0.3312, 0.8193], ["O", 0.1935, 0.8322, 0.6699], ["O", 0.7283, 0.7086, 0.4385], ["Nb", 0.3982, 0.9059, 0.7815], ["O", 0.5548, 0.7001, 0.845], ["Ga", 0.774, 0.862, 0.8765], ["O", 0.3806, 0.3748, 0.9884], ["O", 0.4791, 0.7541, 0.9556], ["O", 0.376, 0.0157, 0.6774], ["O", 0.2506, 0.0847, 0.8635], ["O", 0.8636, 0.4259, 0.7997], ["O", 0.7585, 0.2894, 0.6861], ["O", 0.1674, 0.6775, 0.7488], ["O", 0.397, 0.2766, 0.7657], ["O", 0.7665, 0.4329, 0.8657], ["O", 0.2977, 0.7469, 0.5198], ["O", 0.2242, 0.2076, 0.4453], ["O", 0.3718, 0.371, 0.4125], ["Ga", 0.6108, 0.6397, 0.4684], ["O", 0.3027, 0.9832, 0.4917], ["O", 0.0797, 0.4964, 0.805], ["O", 0.8934, 0.0424, 0.6773], ["O", 0.7992, 0.6419, 0.8399], ["Nb", 0.6381, 0.1206, 0.9234], ["O", 0.8302, 0.4072, 0.6159], ["O", 0.2446, 0.3389, 0.8873], ["O", 0.1332, 0.5883, 0.8749], ["O", 0.11, 0.114, 0.5241], ["Nb", 0.0287, 0.3466, 0.7687], ["O", 0.2538, 0.215, 0.6965], ["O", 0.3295, 0.5294, 0.7968], ["O", 0.7709, 0.2873, 0.4444], ["Nb", 0.3908, 0.118, 0.7201], ["O", 0.7834, 0.4932, 0.9546], ["O", 0.3579, 0.608, 0.8945], ["O", 0.5769, 0.5388, 0.9112], ["O", 0.4889, 0.9965, 0.8185], ["Nb", 0.0613, 0.7545, 0.8969], ["O", 0.1915, 0.6248, 0.6134], ["O", 0.5125, 0.2274, 0.6936], ["O", 0.2082, 0.5138, 0.9578], ["O", 0.5225, 0.0394, 0.7476], ["Nb", 0.2777, 0.7424, 0.5734], ["Ga", 0.2714, 0.958, 0.64], ["Ga", 0.1727, 0.0784, 0.4751], ["Ga", 0.6484, 0.4144, 0.5388], ["O", 0.7012, 0.1614, 0.8213], ["O", 0.7464, 0.886, 0.8218], ["O", 0.8375, 0.3646, 0.5261], ["Nb", 0.6696, 0.7121, 0.8051], ["O", 0.5199, 0.4442, 0.6434], ["O", 0.9249, 0.6068, 0.8991], ["Nb", 0.8808, 0.4406, 0.6661], ["O", 0.9556, 0.5801, 0.5706], ["O", 0.118, 0.6192, 0.4118], ["O", 0.47, 0.9367, 0.4357], ["O", 0.6826, 0.9908, 0.892], ["O", 0.0404, 0.7101, 0.8285], ["O", 0.5595, 0.2294, 0.9634], ["O", 0.286, 0.7643, 0.4372], ["O", 0.4658, 0.1004, 0.9067], ["Nb", 0.0191, 0.6847, 0.6074], ["Nb", 0.6547, 0.0098, 0.79], ["O", 0.6933, 0.5139, 0.4921], ["O", 0.9242, 0.065, 0.5881], ["Nb", 0.1872, 0.3609, 0.6808], ["Ga", 0.8309, 0.1512, 0.7111], ["Nb", 0.1866, 0.6521, 0.8015], ["O", 0.6219, 0.1197, 0.414], ["O", 0.9514, 0.4766, 0.4451], ["Nb", 0.5898, 0.3753, 0.6885], ["O", 0.0235, 0.3335, 0.6663], ["O", 0.1095, 0.7986, 0.5745], ["Ga", 0.9161, 0.2726, 0.9103], ["O", 0.9095, 0.8121, 0.6224], ["O", 0.1765, 0.073, 0.6147], ["O", 0.9482, 0.2212, 0.744], ["O", 0.9527, 0.2933, 0.9621], ["O", 0.8792, 0.8737, 0.4117], ["O", 0.2957, 0.7919, 0.8099], ["O", 0.7533, 0.2322, 0.9049], ["Nb", 0.7784, 0.5181, 0.7504], ["O", 0.2464, 0.5346, 0.6851], ["O", 0.1238, 0.1297, 0.9864], ["O", 0.6136, 0.5631, 0.7806], ["Nb", 0.3654, 0.5342, 0.633], ["Nb", 0.3361, 0.9875, 0.9017], ["O", 0.8751, 0.8746, 0.9883], ["Nb", 0.4549, 0.4249, 0.7792], ["Nb", 0.9566, 0.5353, 0.8462], ["O", 0.8094, 0.6754, 0.7631], ["Nb", 0.144, 0.2233, 0.863], ["O", 0.0537, 0.0112, 0.4439], ["O", 0.1933, 0.8553, 0.8947], ["O", 0.6752, 0.3511, 0.7637], ["O", 0.7561, 0.0571, 0.7502], ["O", 0.3789, 0.7951, 0.7336], ["O", 0.5271, 0.7647, 0.4925], ["Ga", 0.8243, 0.4169, 0.4741], ["O", 0.5826, 0.8345, 0.774], ["O", 0.024, 0.1514, 0.8934], ["O", 0.5412, 0.3749, 0.8287], ["O", 0.0996, 0.2455, 0.8099], ["Ga", 0.9031, 0.9725, 0.632], ["O", 0.9299, 0.4611, 0.7284], ["O", 0.7105, 0.0399, 0.9672], ["O", 0.4038, 0.6786, 0.663], ["Nb", 0.073, 0.1404, 0.5759], ["O", 0.6997, 0.736, 0.9063], ["O", 0.2928, 0.0229, 0.7597]]}, "structure_after_r2scan": {"lattice_angstrom": [[10.88, 0.0, 0.0], [0.0, 10.88, 0.0], [0.0, 0.0, 33.948]], "sites_fractional": [["Si", 0.9897, 0.9782, 0.4036], ["Si", 0.2712, 0.267, 0.4052], ["Si", 0.0112, 0.5207, 0.4045], ["Si", 0.2237, 0.72, 0.3977], ["Si", 0.5266, 0.0173, 0.3997], ["Si", 0.7247, 0.2322, 0.4042], ["Si", 0.4692, 0.4839, 0.4008], ["Si", 0.7779, 0.775, 0.4002], ["Si", 0.1216, 0.3723, 0.3644], ["Si", 0.3754, 0.1254, 0.3621], ["Si", 0.1246, 0.8738, 0.3599], ["Si", 0.3696, 0.6208, 0.3576], ["Si", 0.6213, 0.3761, 0.3624], ["Si", 0.8765, 0.1264, 0.3644], ["Si", 0.6308, 0.8755, 0.3592], ["Si", 0.8761, 0.625, 0.3602], ["Si", 0.9991, 0.2494, 0.3227], ["Si", 0.2515, 0.0005, 0.3215], ["Si", 0.9999, 0.7492, 0.3204], ["Si", 0.2432, 0.4938, 0.3208], ["Si", 0.4993, 0.2504, 0.3215], ["Si", 0.7548, 0.0037, 0.3213], ["Si", 0.5003, 0.75, 0.3211], ["Si", 0.7482, 0.499, 0.3218], ["Si", 0.125, 0.125, 0.2804], ["Si", 0.375, 0.375, 0.2804], ["Si", 0.125, 0.625, 0.2804], ["Si", 0.375, 0.875, 0.2804], ["Si", 0.625, 0.125, 0.2804], ["Si", 0.875, 0.375, 0.2804], ["Si", 0.625, 0.625, 0.2804], ["Si", 0.875, 0.875, 0.2804], ["Si", 0.0, 0.0, 0.2404], ["Si", 0.25, 0.25, 0.2404], ["Si", 0.0, 0.5, 0.2404], ["Si", 0.25, 0.75, 0.2404], ["Si", 0.5, 0.0, 0.2404], ["Si", 0.75, 0.25, 0.2404], ["Si", 0.5, 0.5, 0.2404], ["Si", 0.75, 0.75, 0.2404], ["Si", 0.125, 0.375, 0.2003], ["Si", 0.375, 0.125, 0.2003], ["Si", 0.125, 0.875, 0.2003], ["Si", 0.375, 0.625, 0.2003], ["Si", 0.625, 0.375, 0.2003], ["Si", 0.875, 0.125, 0.2003], ["Si", 0.625, 0.875, 0.2003], ["Si", 0.875, 0.625, 0.2003], ["Si", 0.0, 0.25, 0.1602], ["Si", 0.25, 0.0, 0.1602], ["Si", 0.0, 0.75, 0.1602], ["Si", 0.25, 0.5, 0.1602], ["Si", 0.5, 0.25, 0.1602], ["Si", 0.75, 0.0, 0.1602], ["Si", 0.5, 0.75, 0.1602], ["Si", 0.75, 0.5, 0.1602], ["Si", 0.125, 0.125, 0.1202], ["Si", 0.375, 0.375, 0.1202], ["Si", 0.125, 0.625, 0.1202], ["Si", 0.375, 0.875, 0.1202], ["Si", 0.625, 0.125, 0.1202], ["Si", 0.875, 0.375, 0.1202], ["Si", 0.625, 0.625, 0.1202], ["Si", 0.875, 0.875, 0.1202], ["Si", 0.003, 0.9977, 0.0806], ["Si", 0.2491, 0.2503, 0.0809], ["Si", 0.0005, 0.5011, 0.0793], ["Si", 0.2488, 0.7514, 0.0785], ["Si", 0.4989, 0.0003, 0.0794], ["Si", 0.7508, 0.2491, 0.0803], ["Si", 0.4982, 0.5028, 0.0809], ["Si", 0.7511, 0.7483, 0.0794], ["Si", 0.1234, 0.3727, 0.0404], ["Si", 0.3746, 0.1288, 0.0399], ["Si", 0.1255, 0.8777, 0.037], ["Si", 0.3709, 0.6222, 0.0391], ["Si", 0.6255, 0.3775, 0.0421], ["Si", 0.8774, 0.1226, 0.0418], ["Si", 0.6203, 0.8712, 0.0396], ["Si", 0.8828, 0.6287, 0.0375], ["Si", 0.0153, 0.2305, 0.0013], ["Si", 0.2268, 0.0318, 0.9998], ["Si", 0.9802, 0.7783, 0.9955], ["Si", 0.2659, 0.4747, 0.0003], ["Si", 0.4796, 0.2788, 0.003], ["Si", 0.7702, 0.9778, 0.0045], ["Si", 0.5173, 0.723, 0.9999], ["Si", 0.7312, 0.5207, 0.0032], ["Ga", 0.2146, 0.5057, 0.9079], ["O", 0.2593, 0.3798, 0.6337], ["Nb", 0.4746, 0.7005, 0.9007], ["O", 0.6305, 0.627, 0.992], ["Ga", 0.9127, 0.4085, 0.5694], ["O", 0.4219, 0.8662, 0.8872], ["O", 0.2875, 0.9869, 0.9581], ["O", 0.5028, 0.5636, 0.4382], ["O", 0.4808, 0.4634, 0.7232], ["O", 0.3803, 0.597, 0.5833], ["O", 0.9556, 0.5787, 0.6537], ["Nb", 0.7187, 0.5547, 0.911], ["O", 0.712, 0.5136, 0.6926], ["Nb", 0.2636, 0.7186, 0.6996], ["O", 0.1387, 0.3923, 0.7399], ["O", 0.0402, 0.3036, 0.5804], ["O", 0.3375, 0.8714, 0.5996], ["O", 0.9589, 0.3748, 0.8752], ["Nb", 0.3834, 0.8467, 0.4762], ["O", 0.0336, 0.7406, 0.9524], ["O", 0.9169, 0.8692, 0.8879], ["Nb", 0.68, 0.3347, 0.8184], ["O", 0.1819, 0.8343, 0.669], ["O", 0.7296, 0.7143, 0.4393], ["Nb", 0.3896, 0.9045, 0.7815], ["O", 0.547, 0.6987, 0.8459], ["Ga", 0.754, 0.861, 0.8798], ["O", 0.3739, 0.3759, 0.9888], ["O", 0.4646, 0.7519, 0.9559], ["O", 0.3627, 0.0183, 0.6781], ["O", 0.2398, 0.0937, 0.8646], ["O", 0.8424, 0.4202, 0.8003], ["O", 0.7437, 0.2864, 0.6867], ["O", 0.1508, 0.6898, 0.7473], ["O", 0.3792, 0.2767, 0.7635], ["O", 0.7378, 0.4548, 0.8648], ["O", 0.2989, 0.7539, 0.5203], ["O", 0.2249, 0.2136, 0.4462], ["O", 0.3734, 0.3744, 0.4127], ["Ga", 0.6124, 0.6447, 0.4693], ["O", 0.3059, 0.99, 0.4921], ["O", 0.0507, 0.515, 0.8063], ["O", 0.8714, 0.0393, 0.6779], ["O", 0.809, 0.6514, 0.8269], ["Nb", 0.6252, 0.1253, 0.9251], ["O", 0.8197, 0.4016, 0.6158], ["O", 0.2147, 0.3486, 0.889], ["O", 0.0937, 0.5863, 0.8801], ["O", 0.1048, 0.1122, 0.524], ["Nb", 0.0064, 0.3524, 0.77], ["O", 0.2397, 0.2186, 0.6979], ["O", 0.3128, 0.528, 0.7941], ["O", 0.7697, 0.294, 0.444], ["Nb", 0.376, 0.118, 0.7216], ["O", 0.7715, 0.4775, 0.9581], ["O", 0.3336, 0.6164, 0.8918], ["O", 0.5497, 0.539, 0.9145], ["O", 0.4753, 0.9994, 0.8187], ["Nb", 0.0468, 0.7644, 0.8951], ["O", 0.1798, 0.6256, 0.6145], ["O", 0.4969, 0.2267, 0.6931], ["O", 0.2028, 0.5221, 0.9604], ["O", 0.5113, 0.0435, 0.748], ["Nb", 0.2693, 0.7422, 0.573], ["Ga", 0.263, 0.9583, 0.6399], ["Ga", 0.1738, 0.0825, 0.4755], ["Ga", 0.6412, 0.4075, 0.5364], ["O", 0.6826, 0.165, 0.8221], ["O", 0.7281, 0.8868, 0.8245], ["O", 0.8336, 0.3607, 0.5255], ["Nb", 0.6596, 0.7141, 0.8054], ["O", 0.5056, 0.4409, 0.6423], ["O", 0.8836, 0.6201, 0.8964], ["Nb", 0.8675, 0.439, 0.666], ["O", 0.9459, 0.5758, 0.571], ["O", 0.1199, 0.622, 0.4119], ["O", 0.4739, 0.9413, 0.4362], ["O", 0.666, 0.992, 0.8943], ["O", 0.0632, 0.7458, 0.8306], ["O", 0.5498, 0.2326, 0.9645], ["O", 0.2861, 0.7711, 0.4377], ["O", 0.4533, 0.1042, 0.9077], ["Nb", 0.0108, 0.6823, 0.6069], ["Nb", 0.6415, 0.0108, 0.7917], ["O", 0.6952, 0.5192, 0.4931], ["O", 0.9162, 0.0601, 0.5883], ["Nb", 0.1721, 0.3632, 0.6825], ["Ga", 0.8162, 0.15, 0.7124], ["Nb", 0.1717, 0.659, 0.7999], ["O", 0.6241, 0.1234, 0.4135], ["O", 0.9526, 0.4809, 0.4456], ["Nb", 0.5757, 0.3711, 0.6873], ["O", 0.0081, 0.3308, 0.6688], ["O", 0.1007, 0.7934, 0.5723], ["Ga", 0.8994, 0.2664, 0.9145], ["O", 0.9058, 0.8111, 0.623], ["O", 0.1682, 0.072, 0.6142], ["O", 0.9321, 0.2253, 0.7448], ["O", 0.9478, 0.2928, 0.9643], ["O", 0.8811, 0.8778, 0.4115], ["O", 0.3001, 0.7853, 0.8088], ["O", 0.7368, 0.2396, 0.9048], ["Nb", 0.7544, 0.523, 0.748], ["O", 0.2378, 0.535, 0.6864], ["O", 0.1211, 0.1316, 0.987], ["O", 0.6056, 0.5545, 0.7853], ["Nb", 0.352, 0.5329, 0.6332], ["Nb", 0.3231, 0.9929, 0.9031], ["O", 0.8695, 0.878, 0.9872], ["Nb", 0.4389, 0.4241, 0.7784], ["Nb", 0.9277, 0.5269, 0.8494], ["O", 0.7695, 0.6847, 0.7527], ["Nb", 0.1276, 0.2248, 0.8646], ["O", 0.0572, 0.0147, 0.4434], ["O", 0.1771, 0.8673, 0.8964], ["O", 0.6535, 0.346, 0.7634], ["O", 0.7459, 0.0563, 0.7524], ["O", 0.3702, 0.797, 0.7318], ["O", 0.5279, 0.7697, 0.4933], ["Ga", 0.8246, 0.4215, 0.4744], ["O", 0.5705, 0.8373, 0.7741], ["O", 0.0092, 0.1514, 0.8949], ["O", 0.5164, 0.3707, 0.8283], ["O", 0.0788, 0.2584, 0.8124], ["Ga", 0.8944, 0.971, 0.6329], ["O", 0.9101, 0.4671, 0.7297], ["O", 0.7079, 0.0492, 0.9679], ["O", 0.3919, 0.6783, 0.6619], ["Nb", 0.064, 0.1365, 0.5756], ["O", 0.6774, 0.7319, 0.9072], ["O", 0.2797, 0.0199, 0.7595]]}, "definitions": "The barrier for holes is the channel's valence edge less the insulator's, and that for electrons is the insulator's conduction edge less the channel's. By our own rule, the glass's valence edge passes over one filled level for every 20 anions, which in oxides usually puts it 0.2 to 0.7 eV under the highest, and with nitrogen can put it further. Its conduction edge passes over up to as many empty levels that are spread over fewer than ten atoms.", "run_times": ["r²SCAN and HSE06 on the channel's crystal in our DFT code (8 atoms): 26 s on 16 vCPUs (Intel Xeon).", "melt, quench and vibrations of the glass with PET-MAD, 6 runs (96 atoms): 2,056 to 3,158 s each on 4 vCPUs (AMD EPYC).", "r²SCAN relaxation of the glass in our DFT code, 6 runs (96 atoms): 209 to 588 s each on 16 vCPUs (AMD EPYC, Intel Xeon).", "levels of the glass in our DFT code, once with HSE06 and twice with dielectric-dependent PBE0, 6 runs (96 atoms): 271 to 577 s each on 16 vCPUs (AMD EPYC, Intel Xeon).", "melt and quench of the insulator on the channel with PET-MAD, 10 runs (219 atoms): 1,063 to 1,536 s each on 16 vCPUs (AMD EPYC).", "r²SCAN relaxation of the stack in our DFT code, 10 runs (219 atoms): 153 to 436 s each on 16 vCPUs (AMD EPYC, Intel Xeon)."]}